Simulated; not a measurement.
{"formula": "C14H14ClN3O2", "space_group": "P2_1", "property": "Bader charges", "method": {"name": "r²SCAN+rVV10, with Bader's analysis of the density", "program": "our DFT code", "known_error": "In our tests on over 100 crystals, our DFT code's and VASP's mean charges of an element differed by 0.01 e in the median, and by about 0.3 e at most, in perchlorates, where our DFT code's match a calculation with all the electrons."}, "notes": ["Sites are numbered by element in the order of the structure's list, and are given only where an element's atoms differ by 0.05 e or more.", "A Bader charge is not an oxidation state: in a salt it's usually smaller, and in an alloy it also counts how the atoms share the space.", "Our own script averages the atoms' charges, and gives any maximum of the density on a bond between two like atoms of a non-metal or metalloid to those atoms.", "The remaining notes are on the crystal's structure and ground state.", "In a crystal of molecules, the gap in r²SCAN+rVV10 was typically 35 to 45% narrower than by G₀W₀ in our tests."], "structure": {"cell": {"a": 6.553, "b": 3.79, "c": 26.298, "beta": 94.67}, "sites": [["C", "2a", 0.028, 0, 0.4204], ["C", "2a", 0.0294, 0.7294, 0.3377], ["C", "2a", 0.0845, 0.6188, 0.2455], ["C", "2a", 0.109, 0.2651, 0.7788], ["C", "2a", 0.1005, 0.1778, 0.9444], ["C", "2a", 0.1322, 0.9062, 0.3786], ["C", "2a", 0.1767, 0.1434, 0.6617], ["C", "2a", 0.1784, 0.4169, 0.5797], ["C", "2a", 0.2501, 0.4632, 0.2244], ["C", "2a", 0.2812, 0.2385, 0.6201], ["C", "2a", 0.2769, 0.3848, 0.172], ["C", "2a", 0.3088, 0.3467, 0.9502], ["C", "2a", 0.4351, 0.1943, 0.1576], ["C", "2a", 0.4637, 0.1186, 0.1041], ["H", "2a", -0.0182, 0.3657, 0.931], ["H", "2a", 0.0625, 0.0765, 0.9813], ["H", "2a", 0.086, 0.3636, 0.8169], ["H", "2a", 0.1055, 0.1418, 0.4521], ["H", "2a", 0.0991, -0.0437, 0.9179], ["H", "2a", 0.1652, 0.4793, 0.7559], ["H", "2a", 0.1638, 0.4837, 0.1429], ["H", "2a", 0.2309, 0.0672, 0.7829], ["H", "2a", 0.2567, -0.0035, 0.6926], ["H", "2a", 0.2911, 0.9786, 0.377], ["H", "2a", 0.3123, 0.5799, 0.9745], ["H", "2a", 0.4402, 0.1657, 0.6192], ["H", "2a", 0.4277, 0.1662, 0.9656], ["H", "2a", 0.4521, 0.5893, 0.814], ["O", "2a", 0.3462, 0.1949, 0.0676], ["O", "2a", 0.3573, 0.4499, 0.8994], ["N", "2a", 0.1401, 0.6199, 0.2964], ["N", "2a", 0.3303, 0.4767, 0.3062], ["N", "2a", 0.395, 0.3835, 0.2631], ["Cl", "2a", 0.3141, 0.5473, 0.5289]], "relaxed_in": "r²SCAN+rVV10", "starting_structure": "a measured one from the Crystallography Open Database"}, "values": {"mean_charges_e": {"C": 0.24, "H": 0.07, "O": -1.19, "N": -0.54, "Cl": -0.25}, "charges_of_unlike_sites_e": {"C1": 0.03, "C2": 0.33, "C3": 0.42, "C4": 0.0, "C5": -0.01, "C6": 0.01, "C7": 0.0, "C8": 0.04, "C9": 0.46, "C10": 0.03, "C11": -0.03, "C12": 0.43, "C13": -0.01, "C14": 1.62, "H1": 0.04, "H2": 0.04, "H3": 0.07, "H4": 0.1, "H5": 0.01, "H6": 0.05, "H7": 0.09, "H8": 0.06, "H9": 0.1, "H10": 0.09, "H11": 0.05, "H12": 0.1, "H13": 0.07, "H14": 0.07, "O1": -1.23, "O2": -1.15, "N1": -0.93, "N2": -0.09, "N3": -0.61}, "mean_basin_volumes_Å3": {"C": 9.5, "H": 6.2, "O": 16.1, "N": 12.9, "Cl": 30.9}}, "ground_state": {"method": "r²SCAN+rVV10", "program": "our DFT code", "energy_above_hull_meV_per_atom": 278, "magnetic_order": "none"}, "notes_on_the_results": {"notes": ["The remaining notes are on the crystal's structure and ground state.", "Its volume ends 8% smaller and its cell's b ends 7% shorter than in the measured structure from which it began. The calculation leaves out thermal and zero-point expansion."]}, "run_times": {"this_property": ["Our DFT code, r²SCAN+rVV10 single point with Bader charges (68 atoms, 60 k-points): 47 s on 16 vCPUs (AMD EPYC)."]}}